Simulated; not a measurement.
{"formula": "Y6ZnIn", "space_group": "I4/mmm", "property": "orbital make-up of the electronic states", "method": {"name": "r²SCAN, with Löwdin's projections of the states", "program": "our DFT code", "known_error": "In our tests on 61 crystals, our DFT code and VASP agreed within 0.05 eV on a centre and 1 point on a share nine times in ten, but another choice of orbitals often changes a share by 10 to 60% of itself, and typically moves a centre by 0.1 eV, or by 0.3 for an early metal's d and 0.7 for a metal's p."}, "notes": ["Our DFT code projects the states on free atoms' orbitals, made orthogonal by Löwdin's method, and our own script averages over energy, so counts and shares are approximate.", "A shell's centre is the mean energy of the middle 80% of its filled states, over all its element's atoms, and its marks are the means around their 10% and 90% points. Its count includes its share of the bonds, so a formally empty shell has one too.", "In our tests against measurement (in arXiv:1505.05245 and arXiv:2007.11150), r²SCAN put the d states of Zn and Cd 1.6 to 3.2 eV too high.", "Energies are from the Fermi level, and states are counted down to −17 eV. A shell may have gaps between its marks, so its centre is a mean and needn't be a level. Weight in a distant band can pull a mark far out, and the centre too.", "Densities of states are of both spins, and are converged to about 5%, except beside narrow peaks and in dips. Those at the Fermi level are averaged over about 0.1 eV, so beside a steep edge they take in its tail.", "The rest of the states lies in shells that aren't named, such as most elements' outer s, or in no orbital, as between the atoms. Most metals' empty p shells aren't projected on, so their neighbours' counts and shares take in part of that weight.", "The d shell of Y is wide enough to take in part of the neighbours' states, so its weight in the filled states and at the Fermi level can be too high.", "These states are calculated without spin–orbit coupling, which would split In 5p."], "caution": "The crystal's structure or ground state is in some doubt; see the notes after the results.", "values": {"filled_shells": {"Y 4d": {"electrons_per_atom": 2.1, "centre_eV": -1.14, "lower_mark_eV": -3.2, "upper_mark_eV": -0.3}, "Zn 3d": {"electrons_per_atom": 10.0, "centre_eV": -7.15, "lower_mark_eV": -7.2, "upper_mark_eV": -7.1}, "In 5s": {"electrons_per_atom": 1.2, "centre_eV": -5.82, "lower_mark_eV": -6.7, "upper_mark_eV": -3.7}, "In 5p": {"electrons_per_atom": 2.7, "centre_eV": -1.78, "lower_mark_eV": -4.0, "upper_mark_eV": -0.5}}, "states_at_the_fermi_level_per_eV_per_atom": 0.51, "mean_states_per_eV_per_atom_in_ranges_from_the_fermi_level": {"−1.5 to 0 eV": 0.94, "−0.3 to 0 eV": 0.62, "0 to 0.3 eV": 0.6, "0 to 1.5 eV": 1.03}, "shares_at_the_fermi_level_percent": {"Y 4d": 77, "In 5p": 5, "In 5s": 1, "the rest": 18}, "states_at_the_fermi_level_per_eV_per_atom_of_its_element": {"Y 4d": 0.52, "Zn 3d": 0.008, "In 5s": 0.031, "In 5p": 0.19}}, "structure": {"cell": {"a": 5.311, "c": 16.48}, "sites": [["Y", "4e", 0, 0, 0.2514], ["Y", "8g", 0, 0.5, 0.1083], ["Zn", "2a", 0, 0, 0], ["In", "2b", 0, 0, 0.5]], "relaxed_in": "r²SCAN", "starting_structure": "a calculated one from the Alexandria database"}, "ground_state": {"method": "r²SCAN", "program": "our DFT code", "energy_above_hull_meV_per_atom": 54, "magnetic_order": "antiferromagnetic"}, "notes_on_the_results": {"notes": ["Within 1.5 eV of the Fermi level the density of states, per eV and atom and averaged over about 0.1 eV, is highest (1.87) at +1.05 eV. Within 1.5 eV of the Fermi level it is lowest (0.51) at −0.05 eV.", "The remaining notes are on the crystal's structure and ground state.", "DFT often gives a metal weak moments that the real one lacks, so this one's may not be real."]}, "run_times": {"this_property": ["Our DFT code, r²SCAN single point with density of states (16 atoms, 147 k-points, 676-point k-mesh for the density of states, spin-polarised): 1.8 min on 16 vCPUs (AMD EPYC)."]}}